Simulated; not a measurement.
{"material": "amorphous SiO₂/largely crystalline HfO₂ with an oxide layer of 50% Nb and 50% Sc", "family": "dipole layers between amorphous silica and largely crystalline hafnia", "design": {"dopant": "Sc", "codopant": "Nb", "share": 50}, "added_cations_1e14_per_cm2": {"Nb": 3.63, "Sc": 3.63}, "method": "Learned potentials made this structure. NEP89 quenched the two films, and PET-MAD relaxed them, and then, with every mass set to 25 u, melted the middle of the stack at 5000 K, held it at 3200 K for 4.5 ps, cooled it to 1400 K in 9 ps and then to 100 K, and relaxed it. r²SCAN at 500 eV (PAW, Γ point, dipole correction) then relaxed it for up to 12 steps, towards 0.12 eV/Å. Atoms tagged 0 stayed where the potentials put them, and those tagged 2 moved as one body. The undoped stacks' and crystalline oxides' values were calculated beforehand in the DFT code, with the same PAW files. A threshold shift is the vacuum step of a blank, which is the same stack with a layer of HfO₂, less this stack's.", "check_against_measurements": "This method missed its check: for six elements, differences between mean shifts were 0.32 V off, where 0.25 was allowed and predicting no change gives 0.44. That supports a large change's direction, and not its size. The other quantities are unchecked. No measured shift was compared for Nb. Measured with Sc alone, in other stacks: −0.05 V for a whole film of its oxide, with fixed charge taken out (Adachi et al., ECS Transactions 11(4), 157, 2007).", "limits": "There is no silicon channel, gate metal or fixed charge, and the layer was put at the interface by hand. The potentials have no explicit long-range electrostatics. PET-MAD's energies favour large dipoles more than r²SCAN's do, so it probably exaggerates differences between layers. The slab's free faces can set its gap. The melt's height is fixed by an assumed volume for each oxide, which the added thickness mostly repeats.", "note": "This is one small glass. Its step scatters from glass to glass by 0.6 to 1.2 V, depending on the layer, so only the mean of many is a prediction. A state's shares are as the DFT code divides it among the atoms, and another division would give other shares.", "zero_of_the_shifts": "The blank only adds HfO₂ to HfO₂, which should shift nothing, yet its vacuum step lies 0.26 ± 0.05 V from that of the stack with no layer, for an unknown cause. So the zero of these shifts is unsure by about that much, and those from the blank were mostly more negative than the measured ones. This layer's mean shift is negative from the blank and positive from the stack with no layer, so the calculation doesn't show which way it moves a threshold.", "threshold_shift_of_all_cells_V": {"mean": -0.1, "standard_error": 0.065, "cells": 128, "mean_from_the_stack_with_no_layer": 0.164}, "r2SCAN": {"vacuum_step_hafnia_less_silica_eV": -2.964, "slab_gap_eV": 2.766, "highest_filled_state_shares": {"O": 0.95, "Si": 0.03, "Hf": 0.0, "Sc": 0.01, "Nb": 0.0}, "lowest_empty_state_shares": {"O": 0.32, "Si": 0.0, "Hf": 0.07, "Sc": 0.03, "Nb": 0.58}, "threshold_shift_V": 1.471, "largest_force_left_eV_per_angstrom": 0.1, "dopants": {"Nb": {"effective_coordination_number": 4.73, "oxygen_bond_angstrom": 1.931, "share_of_its_oxygens_on_Si": 0.24, "share_of_its_oxygens_on_Hf": 0.47}, "Sc": {"effective_coordination_number": 3.96, "oxygen_bond_angstrom": 2.007, "share_of_its_oxygens_on_Si": 0.31, "share_of_its_oxygens_on_Hf": 0.44}}, "Si_O_Si_bridges": 43, "oxygens_on_one_Si": 10, "O_O_bonds": 0}, "HSE06_on_that_structure": {"vacuum_step_hafnia_less_silica_eV": -3.145, "slab_gap_eV": 3.883}, "structure_from_the_learned_potentials": {"cell_angstrom": [10.5, 10.5, 29.0], "elements": "O Si Si O O Si Si O O Si O O Si O O O O O Si O O O O O O O O O Si O O Si O O O Si Si O O O Si O O O Si O O Si O O Si Si Si O Si O O O O Si O O Si Si Si O Si Si O O O O Hf Hf O Hf Hf O O O Hf Hf O O O O O O O O O O Hf O O O Hf Hf Hf O O O O O O Hf O Hf O O O O O O O O O Hf Hf Hf O O O Hf O O O Hf O O Hf Hf Hf O O Hf O O Hf O O Hf O Hf Sc O Sc O O Nb Nb O Sc Nb O O O O O O O O Sc O O O O Nb", "tags": "100010111110100100110000101010101110111100001000010111000110101000100110121112112212122212122221121221112221121211222221211111121211212222111122111111111111111111111111", "positions_angstrom": [[10.129, 0.006, 9.846], [2.773, 7.508, 5.944], [5.548, 6.995, 6.748], [3.584, 1.217, 7.689], [1.393, 2.752, 8.958], [3.217, 6.475, 8.454], [0.554, 4.056, 9.676], [4.862, 4.316, 14.293], [3.372, 1.237, 10.345], [4.892, 1.406, 10.972], [8.384, 2.204, 9.418], [2.497, 7.604, 7.543], [3.414, 5.056, 14.088], [8.548, 8.969, 5.786], [0.393, 4.509, 6.522], [10.434, 9.127, 12.081], [6.854, 7.806, 7.26], [10.115, 5.268, 8.885], [2.975, 2.176, 9.052], [3.349, 9.004, 15.76], [9.142, 8.653, 8.356], [6.147, 5.694, 5.986], [2.276, 0.732, 5.556], [8.913, 0.657, 7.323], [1.643, 4.709, 10.604], [10.33, 0.14, 5.179], [8.029, 9.731, 11.516], [8.212, 4.478, 7.23], [9.525, 10.277, 11.367], [4.796, 1.503, 5.406], [9.986, 3.565, 10.768], [2.027, 4.667, 6.476], [3.173, 6.647, 10.061], [6.385, 8.023, 10.494], [5.834, 2.201, 9.897], [0.05, 9.358, 8.776], [5.424, 3.72, 9.41], [6.939, 1.805, 14.239], [5.501, 10.44, 11.224], [1.299, 6.931, 11.931], [6.69, 4.342, 6.687], [7.545, 0.778, 5.062], [4.416, 7.71, 5.792], [2.776, 3.269, 6.066], [6.737, 9.579, 10.558], [5.593, 3.934, 7.829], [2.401, 5.958, 5.508], [9.656, 5.201, 7.338], [9.346, 6.672, 6.727], [7.639, 3.098, 11.88], [8.824, 0.057, 5.791], [2.388, 5.924, 11.293], [0.086, 7.716, 11.184], [0.723, 8.214, 9.732], [1.202, 10.078, 5.884], [2.55, 5.073, 7.964], [4.798, 6.534, 8.108], [9.202, 6.915, 11.076], [3.804, 3.533, 9.449], [6.364, 1.635, 5.82], [6.2, 4.872, 10.162], [6.475, 1.238, 7.402], [8.832, 2.5, 10.969], [3.366, 1.736, 6.173], [7.773, 1.135, 8.385], [0.888, 9.844, 7.474], [2.505, 7.67, 15.475], [8.456, 7.984, 7.052], [6.737, 3.186, 5.574], [3.265, 5.268, 12.478], [7.214, 10.34, 9.216], [1.851, 8.677, 5.29], [4.575, 3.426, 19.778], [4.606, 2.288, 23.512], [6.351, 2.219, 20.051], [8.1, 3.343, 19.809], [1.226, 8.753, 19.856], [2.855, 1.139, 23.936], [1.293, 4.626, 18.124], [4.574, 10.085, 18.227], [2.853, 10.205, 22.408], [6.358, 10.204, 22.407], [2.169, 6.892, 16.877], [4.606, 3.54, 21.93], [8.252, 4.822, 18.438], [6.358, 8.831, 23.877], [9.856, 8.83, 23.888], [8.117, 8.792, 21.925], [6.332, 7.533, 20.11], [2.854, 6.392, 23.937], [3.009, 7.528, 19.881], [4.606, 0.816, 22.121], [9.853, 4.95, 22.413], [8.105, 6.068, 22.117], [6.357, 1.139, 23.935], [2.91, 10.04, 20.233], [8.019, 8.909, 19.817], [4.605, 7.538, 23.509], [2.861, 6.065, 18.537], [1.098, 8.792, 21.925], [8.108, 3.542, 21.928], [9.824, 7.35, 16.524], [6.285, 10.061, 20.188], [4.506, 2.089, 18.202], [1.105, 0.819, 22.119], [2.852, 4.951, 22.415], [4.604, 6.066, 22.122], [1.01, 3.46, 19.812], [6.375, 4.733, 20.219], [6.357, 3.58, 23.883], [2.669, 2.215, 19.925], [8.108, 0.819, 22.116], [9.893, 9.579, 20.295], [8.778, 7.129, 14.134], [1.104, 3.541, 21.933], [2.851, 8.831, 23.876], [6.356, 6.39, 23.935], [8.108, 2.286, 23.51], [6.356, 4.952, 22.412], [6.43, 6.104, 18.617], [4.607, 8.791, 21.925], [4.578, 4.949, 18.416], [6.176, 7.896, 15.141], [6.248, 0.911, 18.454], [7.654, 4.105, 14.7], [9.843, 2.249, 19.293], [9.884, 4.624, 20.324], [8.107, 7.538, 23.508], [1.16, 10.063, 18.302], [9.851, 3.578, 23.886], [10.024, 0.718, 17.753], [2.862, 0.836, 18.516], [1.102, 7.539, 23.509], [2.787, 4.722, 20.265], [9.852, 6.386, 23.937], [9.856, 10.2, 22.41], [9.855, 1.135, 23.938], [1.103, 6.067, 22.121], [4.683, 8.662, 19.759], [8.19, 0.084, 18.588], [9.814, 4.576, 16.46], [9.87, 6.119, 18.008], [2.855, 3.581, 23.888], [1.105, 2.285, 23.515], [6.99, 6.28, 14.582], [8.596, 9.875, 14.123], [1.11, 3.613, 16.305], [3.397, 6.589, 14.65], [4.998, 2.391, 12.296], [6.314, 3.498, 13.179], [7.941, 0.64, 15.254], [8.3, 7.332, 18.633], [5.181, 8.88, 16.381], [8.017, 3.916, 16.5], [9.166, 1.962, 16.145], [9.477, 1.308, 11.887], [4.942, 7.477, 17.992], [1.383, 1.914, 17.41], [0.671, 6.995, 19.191], [9.543, 9.937, 16.338], [6.631, 5.42, 12.759], [1.127, 8.122, 14.689], [7.257, 6.35, 10.995], [6.541, 0.08, 16.451], [7.281, 2.647, 17.761], [2.267, 4.208, 14.9], [6.878, 5.519, 16.602], [9.778, 8.386, 14.972]]}, "structure_after_r2SCAN": {"cell_angstrom": [10.5, 10.5, 29.0], "elements": "O Si Si O O Si Si O O Si O O Si O O O O O Si O O O O O O O O O Si O O Si O O O Si Si O O O Si O O O Si O O Si O O Si Si Si O Si O O O O Si O O Si Si Si O Si Si O O O O Hf Hf O Hf Hf O O O Hf Hf O O O O O O O O O O Hf O O O Hf Hf Hf O O O O O O Hf O Hf O O O O O O O O O Hf Hf Hf O O O Hf O O O Hf O O Hf Hf Hf O O Hf O O Hf O O Hf O Hf Sc O Sc O O Nb Nb O Sc Nb O O O O O O O O Sc O O O O Nb", "tags": "100010111110100100110000101010101110111100001000010111000110101000100110121112112212122212122221121221112221121211222221211111121211212222111122111111111111111111111111", "positions_angstrom": [[10.118, 0.01, 9.85], [2.773, 7.508, 5.944], [5.548, 6.995, 6.748], [3.584, 1.217, 7.689], [1.44, 2.769, 8.956], [3.217, 6.475, 8.454], [0.613, 4.079, 9.658], [5.023, 4.587, 14.253], [3.428, 1.298, 10.39], [4.943, 1.504, 11.024], [8.397, 2.245, 9.381], [2.497, 7.604, 7.543], [3.599, 5.353, 14.022], [8.548, 8.969, 5.786], [0.393, 4.509, 6.522], [10.448, 9.185, 12.12], [6.854, 7.806, 7.26], [10.115, 5.268, 8.885], [3.017, 2.187, 9.057], [3.585, 9.35, 15.615], [9.142, 8.653, 8.356], [6.147, 5.694, 5.986], [2.276, 0.732, 5.556], [8.913, 0.657, 7.323], [1.668, 4.766, 10.61], [10.33, 0.14, 5.179], [8.041, 9.693, 11.544], [8.212, 4.478, 7.23], [9.508, 10.303, 11.364], [4.796, 1.503, 5.406], [10.089, 3.534, 10.761], [2.027, 4.667, 6.476], [3.167, 6.715, 10.045], [6.33, 8.094, 10.499], [5.871, 2.259, 9.916], [0.05, 9.358, 8.776], [5.429, 3.76, 9.408], [7.184, 2.114, 14.159], [5.562, 10.55, 11.325], [1.305, 6.972, 11.955], [6.69, 4.342, 6.687], [7.545, 0.778, 5.062], [4.416, 7.71, 5.792], [2.776, 3.269, 6.066], [6.725, 9.636, 10.604], [5.593, 3.934, 7.829], [2.401, 5.958, 5.508], [9.656, 5.201, 7.338], [9.346, 6.672, 6.727], [7.721, 3.307, 11.801], [8.824, 0.057, 5.791], [2.403, 6.0, 11.276], [0.102, 7.765, 11.206], [0.734, 8.245, 9.756], [1.202, 10.078, 5.884], [2.55, 5.073, 7.964], [4.798, 6.534, 8.108], [9.21, 6.989, 11.089], [3.818, 3.561, 9.453], [6.364, 1.635, 5.82], [6.168, 4.925, 10.182], [6.475, 1.238, 7.402], [8.858, 2.559, 10.914], [3.366, 1.736, 6.173], [7.773, 1.135, 8.385], [0.888, 9.844, 7.474], [2.752, 8.011, 15.324], [8.456, 7.984, 7.052], [6.737, 3.186, 5.574], [3.365, 5.408, 12.425], [7.219, 10.384, 9.264], [1.851, 8.677, 5.29], [4.831, 3.918, 19.714], [4.861, 2.79, 23.453], [6.613, 2.712, 19.999], [8.354, 3.833, 19.743], [1.49, 9.226, 19.792], [3.11, 1.642, 23.877], [1.508, 5.075, 18.06], [4.81, 10.57, 18.132], [3.108, 10.707, 22.35], [6.614, 10.706, 22.348], [2.454, 7.256, 16.752], [4.861, 4.043, 21.871], [8.508, 5.3, 18.375], [6.613, 9.333, 23.818], [10.111, 9.332, 23.829], [8.372, 9.295, 21.866], [6.586, 8.03, 20.054], [3.109, 6.894, 23.878], [3.276, 8.028, 19.789], [4.861, 1.318, 22.062], [10.108, 5.452, 22.354], [8.36, 6.571, 22.058], [6.612, 1.641, 23.876], [3.166, 10.536, 20.176], [8.281, 9.396, 19.754], [4.86, 8.04, 23.45], [3.078, 6.535, 18.467], [1.353, 9.294, 21.866], [8.363, 4.045, 21.869], [10.091, 7.877, 16.5], [6.539, 10.56, 20.12], [4.763, 2.574, 18.17], [1.36, 1.322, 22.061], [3.108, 5.454, 22.356], [4.86, 6.568, 22.063], [1.245, 3.953, 19.758], [6.633, 5.235, 20.166], [6.612, 4.082, 23.824], [2.901, 2.709, 19.856], [8.363, 1.321, 22.058], [10.151, 10.054, 20.248], [9.008, 7.379, 14.178], [1.36, 4.043, 21.874], [3.107, 9.334, 23.818], [6.611, 6.893, 23.876], [8.363, 2.788, 23.451], [6.611, 5.455, 22.353], [6.69, 6.598, 18.554], [4.862, 9.293, 21.866], [4.829, 5.444, 18.377], [6.425, 8.307, 15.083], [6.502, 1.391, 18.384], [7.773, 4.421, 14.674], [10.094, 2.751, 19.218], [10.134, 5.126, 20.277], [8.362, 8.04, 23.449], [1.418, 10.523, 18.255], [10.106, 4.08, 23.828], [10.29, 1.168, 17.65], [3.107, 1.326, 18.453], [1.357, 8.041, 23.45], [3.026, 5.221, 20.211], [10.108, 6.889, 23.878], [10.111, 10.702, 22.351], [10.111, 1.637, 23.879], [1.358, 6.569, 22.062], [4.942, 9.157, 19.672], [8.462, 0.54, 18.513], [10.024, 5.084, 16.361], [10.126, 6.599, 17.921], [3.111, 4.083, 23.829], [1.36, 2.788, 23.456], [7.12, 6.64, 14.498], [8.73, 10.145, 14.082], [1.26, 4.024, 16.239], [3.633, 6.916, 14.495], [5.106, 2.546, 12.322], [6.429, 3.722, 13.116], [8.218, 1.002, 15.196], [8.576, 7.803, 18.609], [5.405, 9.329, 16.263], [8.244, 4.372, 16.428], [9.392, 2.426, 16.098], [9.395, 1.341, 11.864], [5.234, 7.98, 17.922], [1.627, 2.353, 17.337], [0.976, 7.469, 19.085], [9.875, 10.434, 16.185], [6.771, 5.665, 12.722], [1.355, 8.427, 14.569], [7.272, 6.442, 10.895], [6.822, 0.519, 16.413], [7.512, 3.12, 17.711], [2.453, 4.578, 14.887], [7.115, 5.987, 16.54], [10.0, 8.726, 14.83]]}, "run_times": ["melt and quench of 2 cells with the learned potential PET-MAD, 64 runs (168 atoms): 2,104 to 5,550 s each on 4 vCPUs (AMD EPYC, Intel Xeon).", "r²SCAN relaxation, 128 runs (168 atoms): 101 to 1,248 s each on 16 vCPUs (AMD EPYC, Intel Xeon).", "HSE06 single point, 4 runs (168 atoms): 422 to 907 s each on 16 vCPUs (AMD EPYC, Intel Xeon)."]}